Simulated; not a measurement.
{"formula": "CaTiAs2", "space_group": "R-3m", "property": "orbital make-up of the electronic states", "method": {"name": "r²SCAN, with Löwdin's projections of the states", "program": "our DFT code", "known_error": "In our tests on 61 crystals, our DFT code and VASP agreed within 0.05 eV on a centre and 1 point on a share nine times in ten, but another choice of orbitals often changes a share by 10 to 60% of itself, and typically moves a centre by 0.1 eV, or by 0.3 for an early metal's d and 0.7 for a metal's p."}, "notes": ["Our DFT code projects the states on free atoms' orbitals, made orthogonal by Löwdin's method, and our own script averages over energy, so counts and shares are approximate.", "A shell's centre is the mean energy of the middle 80% of its filled states, over all its element's atoms, and its marks are the means around their 10% and 90% points. Its count includes its share of the bonds, so a formally empty shell has one too.", "Energies are from the Fermi level, and states are counted down to −17 eV. A shell may have gaps between its marks, so its centre is a mean and needn't be a level. Weight in a distant band can pull a mark far out, and the centre too.", "Densities of states are of both spins, and are converged to about 5%, except beside narrow peaks and in dips. Those at the Fermi level are averaged over about 0.1 eV, so beside a steep edge they take in its tail.", "The rest of the states lies in shells that aren't named, such as most elements' outer s, or in no orbital, as between the atoms. Most metals' empty p shells aren't projected on, so their neighbours' counts and shares take in part of that weight.", "The empty d shell of Ca is projected on for the shares, and not for the counts.", "The d shell of Ca is wide enough to take in part of the neighbours' states, so its weight at the Fermi level can be too high."], "values": {"filled_shells": {"Ti 3d": {"electrons_per_atom": 2.7, "centre_eV": -2.45, "lower_mark_eV": null, "upper_mark_eV": -1.0}, "As 4s": {"electrons_per_atom": 1.7, "centre_eV": -10.66, "lower_mark_eV": -11.4, "upper_mark_eV": -9.2}, "As 4p": {"electrons_per_atom": 4.2, "centre_eV": -2.6, "lower_mark_eV": -4.1, "upper_mark_eV": -1.1}}, "states_at_the_fermi_level_per_eV_per_atom": 0.2, "mean_states_per_eV_per_atom_in_ranges_from_the_fermi_level": {"−1.5 to 0 eV": 0.39, "−0.3 to 0 eV": 0.17, "0 to 0.3 eV": 0.25, "0 to 1.5 eV": 0.89}, "shares_at_the_fermi_level_percent": {"Ti 3d": 53, "As 4p": 30, "Ca 3d": 13, "the rest": 4}, "states_at_the_fermi_level_per_eV_per_atom_of_its_element": {"Ca 3d": 0.11, "Ti 3d": 0.43, "As 4s": 0.002, "As 4p": 0.12}}, "structure": {"cell": {"a": 3.821, "c": 20.081}, "sites": [["Ca", "3a", 0, 0, 0], ["Ti", "3b", 0, 0, 0.5], ["As", "6c", 0, 0, 0.2377]], "relaxed_in": "r²SCAN", "starting_structure": "a calculated one from the Alexandria database"}, "ground_state": {"method": "r²SCAN", "program": "our DFT code", "energy_above_hull_meV_per_atom": 0, "magnetic_order": "none"}, "notes_on_the_results": {"notes": ["Part of Ti 3d lies far down, among the s bands, which pull its lower mark down to −5.9 eV, so that isn't given as a value.", "Within 1.5 eV of the Fermi level the density of states, per eV and atom and averaged over about 0.1 eV, is highest (2.19) at +1.30 eV. Within 1.5 eV of the Fermi level it is lowest (0.16) at −0.25 eV."]}, "run_times": {"this_property": ["Our DFT code, r²SCAN single point with density of states, 2 runs (4 atoms, 11×11×11 k-mesh, 20×20×20 k-mesh for the density of states): 10 to 17 s each on 16 vCPUs (AMD EPYC).", "Of these, the runs added for the analysis of the shells (methods run: r²SCAN) used 4.5 vCPU-minutes.", "Of these, the runs added for the analysis of the Fermi level (methods run: r²SCAN) used 2.7 vCPU-minutes.", "A calculation may also rest on runs that weren't added for it."]}}